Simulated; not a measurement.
{"formula": "Mg3(SO4)2(OH)2", "space_group": "P4_32_12", "property": "Bader charges", "method": {"name": "r²SCAN, with Bader's analysis of the density", "program": "our DFT code", "known_error": "In our tests on over 100 crystals, our DFT code's and VASP's mean charges of an element differed by 0.01 e in the median, and by about 0.3 e at most, in perchlorates, where our DFT code's match a calculation with all the electrons."}, "notes": ["Sites are numbered by element in the order of the structure's list, and are given only where an element's atoms differ by 0.05 e or more.", "A Bader charge is not an oxidation state: in a salt it's usually smaller, and in an alloy it also counts how the atoms share the space.", "Our own script averages the atoms' charges, and gives any maximum of the density on a bond between two like atoms of a non-metal or metalloid to those atoms.", "The remaining notes are on the crystal's structure and ground state.", "The gap in r²SCAN is typically 20 to 30% too narrow, by our tests."], "caution": "The crystal's structure or ground state is in some doubt; see the notes after the results.", "values": {"mean_charges_e": {"Mg": 1.78, "H": 0.58, "S": 4.15, "O": -1.48}, "charges_of_unlike_sites_e": {"O1": -1.44, "O2": -1.47, "O3": -1.48, "O4": -1.51, "O5": -1.51}, "mean_basin_volumes_Å3": {"Mg": 4.7, "H": 2.4, "S": 3.4, "O": 15.4}}, "structure": {"cell": {"a": 7.457, "c": 12.91}, "sites": [["Mg", "4a", 0.1236, 0.1236, 0], ["Mg", "8b", 0.1018, 0.3564, 0.7563], ["H", "8b", 0.1023, 0.821, 0.3592], ["S", "8b", 0.0023, 0.7494, 0.8726], ["O", "8b", 0.0115, 0.7426, 0.3876], ["O", "8b", 0.1082, 0.1388, 0.3052], ["O", "8b", 0.1108, 0.3579, 0.4413], ["O", "8b", 0.118, 0.6276, 0.8101], ["O", "8b", 0.1243, 0.8666, 0.9336]], "relaxed_in": "r²SCAN", "starting_structure": "a measured one from the Crystallography Open Database"}, "ground_state": {"method": "r²SCAN", "program": "our DFT code", "energy_above_hull_meV_per_atom": 0, "magnetic_order": "none"}, "notes_on_the_results": {"notes": ["The remaining notes are on the crystal's structure and ground state.", "Learned potentials relaxed some other structures of this formula and put them higher, and DFT didn't calculate them, so one may still be lower."]}, "run_times": {"this_property": ["Our DFT code, r²SCAN single point with Bader charges (68 atoms, 75 k-points): 46 s on 16 vCPUs (AMD EPYC)."]}}